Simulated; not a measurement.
{"material": "monolayer ZrSe₂ on AuIn₂(111)", "family": "contacts to monolayer semiconductors", "design": {"channel": "ZrSe2", "contact": "AuIn2", "face": null}, "system": "monolayer ZrSe₂ on AuIn₂(111)", "channel": "ZrSe₂", "contact": "AuIn₂", "contact_structure": "fluorite", "contact_face": "(111)", "method": "One unstrained sheet on a slab of the contact, relaxed in r²SCAN+rVV10 by our DFT code, with 0.1 eV of Gaussian smearing, from a structure that the learned potential PET-MAD had chosen and relaxed. The free sheet's HSE06 band edges, with spin–orbit shifts from r²SCAN in VASP, are placed by the electrostatic potential at the sheet's innermost atoms. The values are the cells' weighted mean.", "check_against_measurements": {"summary": "Against published spectra of 18 monolayers on clean conductors (such as those of Bruix et al.), hole barriers were 0.20 eV off (root mean square, and 0.64 at worst), and the change from one channel to another 0.13 eV off, while three monolayer transistors' electron barriers (Xing et al. and Liu et al.) were 0.16 to 0.63 eV under the calculated ones. The change from one contact to another is much less sure: in those spectra it was 0.23 eV off, no better than predicting no change (0.20), and in devices, mostly of thicker flakes that were calculated as one sheet, it was 0.34 eV off against 0.42, a gain that rests on one laboratory's series, with only 5 of 14 large calculated changes measured at half their size or more. One more measured contact gave no result, as its relaxation didn't settle. A later comparison, with one spectrum each of MoSSe, WSSe, PtTe₂, phosphorene, arsenene and PbI₂ (such as that of Sakano et al.), was worse: their hole barriers were 0.38 eV off (0.73 for phosphorene), and a change of channel 0.41 eV, against 0.73 for predicting none. Beyond those, only the dichalcogenides of Mo and W, PtSe₂, InSe and GaSe were compared. The other properties, the metallic compounds and most of the other contacts weren't.", "properties": {"electron barrier": {"bar": "missed, with an error of 0.23 eV in a change of contact in spectra, against 0.20 for predicting no change, though it met the bar in devices and, over all the spectra, for a change of channel", "least_change_taken_as_resolved": "0.45 eV"}, "hole barrier": {"bar": "missed, with an error of 0.23 eV in a change of contact in spectra, against 0.20 for predicting no change, though it met the bar in devices and, over all the spectra, for a change of channel", "least_change_taken_as_resolved": "0.45 eV"}}, "failed": {"a barrier's change between two contacts, against spectra": "an error in a change of 0.23 eV, against a bar of 0.40 and 0.20 for predicting no change, though it beat that against devices"}}, "limits": "This is an ideal, clean and static contact to an undoped sheet, unlike a metal that is evaporated straight onto one. The free sheet's edges are moved rigidly, which leaves out the contact's screening of the gap and the mixing of their states. Barriers read from transistors can be far lower. Only pure Fe, Co and Ni have spin, and no charge density wave is looked for, though a contact's free top layer can relax into one. The sheet can shift one thin slab's work function by up to about 0.3 eV.", "caution": "Some of these results are doubtful; see the notes after them.", "definitions": "The electron barrier is the sheet's conduction edge less the Fermi level, and the hole barrier the Fermi level less its valence edge. The spacing is between the two facing planes of atoms. The work of separation parts the two without letting either relax.", "free_sheet": {"structure": "1T", "lattice_A": [3.792, 3.792], "ionisation_energy_eV": 6.015, "electron_affinity_eV": 4.972}, "values": {"electron_barrier_eV": 0.239, "hole_barrier_eV": 0.804, "work_function_of_slab_underside_eV": 4.185, "vacuum_level_change_on_adding_sheet_eV": 0.912, "rigid_work_of_separation_J_per_m2": 0.553, "spacing_between_outer_planes_A": 2.619}, "cells": [{"contact_thickness": "9 planes", "contact_strains": [-0.0126, -0.0126], "area_A2": 161.91, "weight": 0.5, "values": {"electron_barrier_eV": 0.239, "hole_barrier_eV": 0.804, "work_function_of_slab_underside_eV": 4.177, "vacuum_level_change_on_adding_sheet_eV": 0.928, "rigid_work_of_separation_J_per_m2": 0.536, "spacing_between_outer_planes_A": 2.626}, "largest_force_eV_per_A": 0.013, "structure_from_learned_potential": {"cell_A": [[-3.792, 13.137, 0.0], [-9.481, -9.853, 0.0], [0.0, 0.0, 29.577]], "symbols": ["Zr", "Se", "Se", "Zr", "Se", "Se", "Zr", "Se", "Se", "Zr", "Se", "Se", "Zr", "Se", "Se", "Zr", "Se", "Se", "Zr", "Se", "Se", "Zr", "Se", "Se", "Zr", "Se", "Se", "Zr", "Se", "Se", "Zr", "Se", "Se", "Zr", "Se", "Se", "Zr", "Se", "Se", "In", "In", "In", "In", "In", "In", "In", "In", "In", "Au", "Au", "Au", "Au", "Au", "Au", "Au", "Au", "Au", "In", "In", "In", "In", "In", "In", "In", "In", "In", "In", "In", "In", "In", "In", "In", "In", "In", "In", "Au", "Au", "Au", "Au", "Au", "Au", "Au", "Au", "Au", "In", "In", "In", "In", "In", "In", "In", "In", "In", "In", "In", "In", "In", "In", "In", "In", "In", "In", "Au", "Au", "Au", "Au", "Au", "Au", "Au", "Au", "Au", "In", "In", "In", "In", "In", "In", "In", "In", "In"], "positions_A": [[-11.989, 1.246, 20.992], [-12.006, 3.409, 22.55], [-10.093, 2.328, 19.378], [-13.902, 4.531, 20.995], [-13.924, 6.701, 22.561], [-11.987, 5.604, 19.387], [-15.824, 7.755, 20.989], [-15.825, 9.976, 22.518], [-13.909, 8.849, 19.379], [-10.103, 4.522, 21.007], [-10.113, 6.697, 22.577], [-8.234, 5.622, 19.38], [-12.008, 7.772, 21.01], [-12.012, 9.98, 22.552], [-10.133, 8.869, 19.383], [-13.896, 11.036, 20.99], [-13.893, 13.248, 22.516], [-12.02, 12.138, 19.373], [-8.248, 7.796, 21.002], [-8.206, 9.996, 22.552], [-6.35, 8.903, 19.378], [-10.104, 11.064, 20.992], [-10.099, 13.263, 22.532], [-8.232, 12.157, 19.342], [-11.975, 14.354, 20.98], [-12.006, 16.529, 22.552], [-10.121, 15.467, 19.34], [-4.466, 7.788, 20.986], [-4.424, 9.995, 22.511], [-2.532, 8.88, 19.404], [-6.346, 11.113, 20.982], [-6.326, 13.282, 22.532], [-4.402, 12.18, 19.381], [-8.221, 14.362, 20.95], [-8.235, 16.539, 22.533], [-6.298, 15.449, 19.348], [-10.142, 17.63, 20.987], [-10.122, 19.835, 22.541], [-8.237, 18.747, 19.373], [-2.531, 8.76, 16.634], [-5.651, 5.488, 16.739], [-1.274, 4.371, 16.762], [-8.845, 2.197, 16.75], [-4.435, 1.092, 16.823], [-0.011, -0.037, 16.719], [-7.62, -2.157, 16.749], [-6.953, 9.86, 16.728], [-10.109, 6.571, 16.782], [-3.792, 3.637, 15.736], [-6.946, 0.374, 15.734], [-2.542, -0.726, 15.729], [-10.108, -2.924, 15.714], [-5.691, -4.0, 15.78], [-5.062, 8.025, 15.701], [-8.859, -7.301, 15.781], [-8.204, 4.738, 15.774], [-11.372, 1.466, 15.701], [-3.16, 6.204, 14.735], [-6.32, 2.919, 14.735], [-1.896, 1.825, 14.735], [-9.481, -0.365, 14.735], [-5.056, -1.46, 14.735], [-4.424, 10.582, 14.735], [-8.217, -4.744, 14.735], [-7.585, 7.298, 14.735], [-10.745, 4.014, 14.735], [-11.377, 1.46, 12.857], [-5.056, 8.028, 12.857], [-10.113, -2.919, 12.857], [-8.217, 4.744, 12.857], [-3.792, 3.649, 12.857], [-8.849, -7.298, 12.857], [-6.953, 0.365, 12.857], [-2.528, -0.73, 12.857], [-5.688, -4.014, 12.857], [-3.16, 6.204, 11.843], [-6.32, 2.919, 11.843], [-1.896, 1.825, 11.843], [-9.481, -0.365, 11.843], [-5.056, -1.46, 11.843], [-4.424, 10.582, 11.843], [-8.217, -4.744, 11.843], [-7.585, 7.298, 11.843], [-10.745, 4.014, 11.843], [-2.528, 8.758, 10.809], [-5.688, 5.474, 10.809], [-1.264, 4.379, 10.809], [-8.849, 2.19, 10.809], [-4.424, 1.095, 10.809], [0.0, 0.0, 10.809], [-7.585, -2.19, 10.809], [-6.953, 9.853, 10.809], [-10.113, 6.568, 10.809], [-10.745, 4.014, 8.956], [-4.424, 10.582, 8.956], [-9.481, -0.365, 8.956], [-7.585, 7.298, 8.956], [-3.16, 6.204, 8.956], [-8.217, -4.744, 8.956], [-6.32, 2.919, 8.956], [-1.896, 1.825, 8.956], [-5.056, -1.46, 8.956], [-2.528, 8.758, 7.888], [-5.688, 5.474, 7.888], [-1.264, 4.379, 7.888], [-8.849, 2.19, 7.888], [-4.424, 1.095, 7.888], [0.0, 0.0, 7.888], [-7.585, -2.19, 7.888], [-6.953, 9.853, 7.888], [-10.113, 6.568, 7.888], [-11.377, 1.46, 7.0], [-5.056, 8.028, 7.0], [-10.113, -2.919, 7.0], [-8.217, 4.744, 7.0], [-3.792, 3.649, 7.0], [-8.849, -7.298, 7.0], [-6.953, 0.365, 7.0], [-2.528, -0.73, 7.0], [-5.688, -4.014, 7.0]]}, "structure_after_dft": {"cell_A": [[-3.792, 13.137, 0.0], [-9.481, -9.853, 0.0], [0.0, 0.0, 29.577]], "symbols": ["Zr", "Se", "Se", "Zr", "Se", "Se", "Zr", "Se", "Se", "Zr", "Se", "Se", "Zr", "Se", "Se", "Zr", "Se", "Se", "Zr", "Se", "Se", "Zr", "Se", "Se", "Zr", "Se", "Se", "Zr", "Se", "Se", "Zr", "Se", "Se", "Zr", "Se", "Se", "Zr", "Se", "Se", "In", "In", "In", "In", "In", "In", "In", "In", "In", "Au", "Au", "Au", "Au", "Au", "Au", "Au", "Au", "Au", "In", "In", "In", "In", "In", "In", "In", "In", "In", "In", "In", "In", "In", "In", "In", "In", "In", "In", "Au", "Au", "Au", "Au", "Au", "Au", "Au", "Au", "Au", "In", "In", "In", "In", "In", "In", "In", "In", "In", "In", "In", "In", "In", "In", "In", "In", "In", "In", "Au", "Au", "Au", "Au", "Au", "Au", "Au", "Au", "Au", "In", "In", "In", "In", "In", "In", "In", "In", "In"], "positions_A": [[-11.998, 1.248, 20.994], [-12.021, 3.422, 22.533], [-10.113, 2.326, 19.364], [-13.899, 4.542, 20.959], [-13.918, 6.703, 22.531], [-11.99, 5.609, 19.358], [-15.808, 7.774, 20.965], [-15.812, 9.973, 22.516], [-13.902, 8.87, 19.363], [-10.119, 4.528, 20.976], [-10.118, 6.693, 22.561], [-8.242, 5.62, 19.353], [-11.993, 7.781, 20.975], [-11.996, 9.982, 22.534], [-10.123, 8.864, 19.358], [-13.885, 11.045, 20.988], [-13.896, 13.258, 22.513], [-12.025, 12.143, 19.352], [-8.247, 7.778, 20.977], [-8.211, 9.985, 22.528], [-6.337, 8.888, 19.371], [-10.095, 11.05, 20.956], [-10.099, 13.264, 22.492], [-8.221, 12.147, 19.323], [-11.993, 14.357, 20.959], [-12.012, 16.534, 22.521], [-10.133, 15.465, 19.317], [-4.458, 7.781, 20.993], [-4.43, 9.988, 22.515], [-2.533, 8.882, 19.403], [-6.338, 11.092, 20.969], [-6.332, 13.281, 22.496], [-4.403, 12.17, 19.364], [-8.219, 14.362, 20.921], [-8.231, 16.536, 22.492], [-6.299, 15.462, 19.322], [-10.15, 17.632, 20.952], [-10.125, 19.815, 22.528], [-8.23, 18.758, 19.357], [-2.528, 8.76, 16.631], [-5.658, 5.47, 16.721], [-1.274, 4.37, 16.74], [-8.839, 2.191, 16.73], [-4.43, 1.092, 16.811], [-0.016, -0.024, 16.705], [-7.6, -2.16, 16.731], [-6.952, 9.859, 16.712], [-10.107, 6.566, 16.776], [-3.794, 3.637, 15.698], [-6.94, 0.371, 15.697], [-2.541, -0.721, 15.692], [-10.106, -2.922, 15.679], [-5.688, -4.012, 15.726], [-5.061, 8.022, 15.67], [-8.853, -7.296, 15.727], [-8.215, 4.739, 15.719], [-11.376, 1.466, 15.671], [-3.16, 6.204, 14.74], [-6.32, 2.919, 14.74], [-1.896, 1.825, 14.74], [-9.481, -0.365, 14.74], [-5.056, -1.46, 14.74], [-4.424, 10.582, 14.74], [-8.217, -4.744, 14.74], [-7.585, 7.298, 14.74], [-10.745, 4.014, 14.74], [-11.377, 1.46, 12.842], [-5.056, 8.028, 12.842], [-10.113, -2.919, 12.842], [-8.217, 4.744, 12.842], [-3.792, 3.649, 12.842], [-8.849, -7.298, 12.842], [-6.953, 0.365, 12.842], [-2.528, -0.73, 12.842], [-5.688, -4.014, 12.842], [-3.16, 6.204, 11.862], [-6.32, 2.919, 11.862], [-1.896, 1.825, 11.862], [-9.481, -0.365, 11.862], [-5.056, -1.46, 11.862], [-4.424, 10.582, 11.862], [-8.217, -4.744, 11.862], [-7.585, 7.298, 11.862], [-10.745, 4.014, 11.862], [-2.528, 8.758, 10.842], [-5.688, 5.474, 10.842], [-1.264, 4.379, 10.842], [-8.849, 2.19, 10.842], [-4.424, 1.095, 10.842], [0.0, 0.0, 10.842], [-7.585, -2.19, 10.842], [-6.953, 9.853, 10.842], [-10.113, 6.568, 10.842], [-10.745, 4.014, 8.993], [-4.424, 10.582, 8.993], [-9.481, -0.365, 8.993], [-7.585, 7.298, 8.993], [-3.16, 6.204, 8.993], [-8.217, -4.744, 8.993], [-6.32, 2.919, 8.993], [-1.896, 1.825, 8.993], [-5.056, -1.46, 8.993], [-2.528, 8.758, 7.983], [-5.688, 5.474, 7.983], [-1.264, 4.379, 7.983], [-8.849, 2.19, 7.983], [-4.424, 1.095, 7.983], [0.0, 0.0, 7.983], [-7.585, -2.19, 7.983], [-6.953, 9.853, 7.983], [-10.113, 6.568, 7.983], [-11.377, 1.46, 6.968], [-5.056, 8.028, 6.968], [-10.113, -2.919, 6.968], [-8.217, 4.744, 6.968], [-3.792, 3.649, 6.968], [-8.849, -7.298, 6.968], [-6.953, 0.365, 6.968], [-2.528, -0.73, 6.968], [-5.688, -4.014, 6.968]]}}, {"contact_thickness": "12 planes", "contact_strains": [-0.0126, -0.0126], "area_A2": 161.91, "weight": 0.5, "values": {"electron_barrier_eV": 0.238, "hole_barrier_eV": 0.804, "work_function_of_slab_underside_eV": 4.194, "vacuum_level_change_on_adding_sheet_eV": 0.895, "rigid_work_of_separation_J_per_m2": 0.57, "spacing_between_outer_planes_A": 2.613}, "largest_force_eV_per_A": 0.013, "structure_from_learned_potential": {"cell_A": [[-3.792, 13.137, 0.0], [-9.481, -9.853, 0.0], [0.0, 0.0, 33.461]], "symbols": ["Zr", "Se", "Se", "Zr", "Se", "Se", "Zr", "Se", "Se", "Zr", "Se", "Se", "Zr", "Se", "Se", "Zr", "Se", "Se", "Zr", "Se", "Se", "Zr", "Se", "Se", "Zr", "Se", "Se", "Zr", "Se", "Se", "Zr", "Se", "Se", "Zr", "Se", "Se", "Zr", "Se", "Se", "In", "In", "In", "In", "In", "In", "In", "In", "In", "Au", "Au", "Au", "Au", "Au", "Au", "Au", "Au", "Au", "In", "In", "In", "In", "In", "In", "In", "In", "In", "In", "In", "In", "In", "In", "In", "In", "In", "In", "Au", "Au", "Au", "Au", "Au", "Au", "Au", "Au", "Au", "In", "In", "In", "In", "In", "In", "In", "In", "In", "In", "In", "In", "In", "In", "In", "In", "In", "In", "Au", "Au", "Au", "Au", "Au", "Au", "Au", "Au", "Au", "In", "In", "In", "In", "In", "In", "In", "In", "In", "In", "In", "In", "In", "In", "In", "In", "In", "In", "Au", "Au", "Au", "Au", "Au", "Au", "Au", "Au", "Au", "In", "In", "In", "In", "In", "In", "In", "In", "In"], "positions_A": [[-12.744, -6.684, 24.865], [-12.696, -4.485, 26.394], [-10.806, -5.598, 23.28], [-14.615, -3.38, 24.856], [-14.608, -1.209, 26.408], [-12.675, -2.308, 23.247], [-16.5, -0.135, 24.821], [-16.509, 2.045, 26.41], [-14.583, 0.963, 23.22], [-10.786, -3.377, 24.866], [-10.808, -1.221, 26.434], [-8.88, -2.298, 23.259], [-12.705, -0.113, 24.87], [-12.73, 2.065, 26.432], [-10.785, 0.96, 23.265], [-14.63, 3.12, 24.86], [-14.617, 5.343, 26.388], [-12.709, 4.22, 23.259], [-8.901, -0.113, 24.894], [-8.914, 2.065, 26.461], [-7.03, 0.984, 23.272], [-10.807, 3.126, 24.886], [-10.808, 5.342, 26.42], [-8.926, 4.219, 23.263], [-12.691, 6.41, 24.865], [-12.689, 8.616, 26.394], [-10.81, 7.515, 23.253], [-5.146, -0.134, 24.878], [-5.118, 2.069, 26.432], [-3.25, 0.985, 23.258], [-7.036, 3.16, 24.889], [-7.001, 5.363, 26.431], [-5.147, 4.263, 23.252], [-8.892, 6.421, 24.861], [-8.893, 8.62, 26.406], [-7.027, 7.516, 23.214], [-10.77, 9.727, 24.864], [-10.802, 11.895, 26.442], [-8.919, 10.844, 23.224], [-2.54, 8.712, 20.633], [-5.703, 5.481, 20.643], [-1.268, 4.379, 20.511], [-8.855, 2.19, 20.664], [-4.388, 1.106, 20.606], [-0.001, -0.003, 20.604], [-7.577, -2.197, 20.635], [-6.949, 9.855, 20.708], [-10.14, 6.594, 20.606], [-3.804, 3.65, 19.588], [-6.943, 0.356, 19.671], [-2.523, -0.743, 19.614], [-10.11, -2.912, 19.594], [-5.677, -4.008, 19.616], [-5.067, 8.031, 19.62], [-8.843, -7.302, 19.58], [-8.217, 4.754, 19.654], [-11.384, 1.448, 19.66], [-3.16, 6.204, 18.625], [-6.32, 2.919, 18.625], [-1.896, 1.825, 18.625], [-9.481, -0.365, 18.625], [-5.056, -1.46, 18.625], [-4.424, 10.582, 18.625], [-8.217, -4.744, 18.625], [-7.585, 7.298, 18.625], [-10.745, 4.014, 18.625], [-11.377, 1.46, 16.735], [-5.056, 8.028, 16.735], [-10.113, -2.919, 16.735], [-8.217, 4.744, 16.735], [-3.792, 3.649, 16.735], [-8.849, -7.298, 16.735], [-6.953, 0.365, 16.735], [-2.528, -0.73, 16.735], [-5.688, -4.014, 16.735], [-3.16, 6.204, 15.74], [-6.32, 2.919, 15.74], [-1.896, 1.825, 15.74], [-9.481, -0.365, 15.74], [-5.056, -1.46, 15.74], [-4.424, 10.582, 15.74], [-8.217, -4.744, 15.74], [-7.585, 7.298, 15.74], [-10.745, 4.014, 15.74], [-2.528, 8.758, 14.705], [-5.688, 5.474, 14.705], [-1.264, 4.379, 14.705], [-8.849, 2.19, 14.705], [-4.424, 1.095, 14.705], [0.0, 0.0, 14.705], [-7.585, -2.19, 14.705], [-6.953, 9.853, 14.705], [-10.113, 6.568, 14.705], [-10.745, 4.014, 12.87], [-4.424, 10.582, 12.87], [-9.481, -0.365, 12.87], [-7.585, 7.298, 12.87], [-3.16, 6.204, 12.87], [-8.217, -4.744, 12.87], [-6.32, 2.919, 12.87], [-1.896, 1.825, 12.87], [-5.056, -1.46, 12.87], [-2.528, 8.758, 11.841], [-5.688, 5.474, 11.841], [-1.264, 4.379, 11.841], [-8.849, 2.19, 11.841], [-4.424, 1.095, 11.841], [0.0, 0.0, 11.841], [-7.585, -2.19, 11.841], [-6.953, 9.853, 11.841], [-10.113, 6.568, 11.841], [-11.377, 1.46, 10.818], [-5.056, 8.028, 10.818], [-10.113, -2.919, 10.818], [-8.217, 4.744, 10.818], [-3.792, 3.649, 10.818], [-8.849, -7.298, 10.818], [-6.953, 0.365, 10.818], [-2.528, -0.73, 10.818], [-5.688, -4.014, 10.818], [-6.32, -6.568, 8.96], [0.0, 0.0, 8.96], [-8.849, 2.19, 8.96], [-3.16, -3.284, 8.96], [-2.528, 8.758, 8.96], [-7.585, -2.19, 8.96], [-5.688, 5.474, 8.96], [-1.264, 4.379, 8.96], [-4.424, 1.095, 8.96], [-11.377, 1.46, 7.888], [-5.056, 8.028, 7.888], [-10.113, -2.919, 7.888], [-8.217, 4.744, 7.888], [-3.792, 3.649, 7.888], [-8.849, -7.298, 7.888], [-6.953, 0.365, 7.888], [-2.528, -0.73, 7.888], [-5.688, -4.014, 7.888], [-10.745, 4.014, 7.0], [-4.424, 10.582, 7.0], [-9.481, -0.365, 7.0], [-7.585, 7.298, 7.0], [-3.16, 6.204, 7.0], [-8.217, -4.744, 7.0], [-6.32, 2.919, 7.0], [-1.896, 1.825, 7.0], [-5.056, -1.46, 7.0]]}, "structure_after_dft": {"cell_A": [[-3.792, 13.137, 0.0], [-9.481, -9.853, 0.0], [0.0, 0.0, 33.461]], "symbols": ["Zr", "Se", "Se", "Zr", "Se", "Se", "Zr", "Se", "Se", "Zr", "Se", "Se", "Zr", "Se", "Se", "Zr", "Se", "Se", "Zr", "Se", "Se", "Zr", "Se", "Se", "Zr", "Se", "Se", "Zr", "Se", "Se", "Zr", "Se", "Se", "Zr", "Se", "Se", "Zr", "Se", "Se", "In", "In", "In", "In", "In", "In", "In", "In", "In", "Au", "Au", "Au", "Au", "Au", "Au", "Au", "Au", "Au", "In", "In", "In", "In", "In", "In", "In", "In", "In", "In", "In", "In", "In", "In", "In", "In", "In", "In", "Au", "Au", "Au", "Au", "Au", "Au", "Au", "Au", "Au", "In", "In", "In", "In", "In", "In", "In", "In", "In", "In", "In", "In", "In", "In", "In", "In", "In", "In", "Au", "Au", "Au", "Au", "Au", "Au", "Au", "Au", "Au", "In", "In", "In", "In", "In", "In", "In", "In", "In", "In", "In", "In", "In", "In", "In", "In", "In", "In", "Au", "Au", "Au", "Au", "Au", "Au", "Au", "Au", "Au", "In", "In", "In", "In", "In", "In", "In", "In", "In"], "positions_A": [[-12.739, -6.694, 24.815], [-12.704, -4.491, 26.334], [-10.806, -5.6, 23.223], [-14.612, -3.391, 24.786], [-14.608, -1.21, 26.326], [-12.675, -2.312, 23.175], [-16.5, -0.132, 24.757], [-16.508, 2.045, 26.33], [-14.585, 0.971, 23.15], [-10.795, -3.376, 24.811], [-10.816, -1.214, 26.362], [-8.891, -2.302, 23.19], [-12.697, -0.1, 24.789], [-12.722, 2.066, 26.36], [-10.785, 0.969, 23.192], [-14.617, 3.129, 24.793], [-14.612, 5.338, 26.332], [-12.704, 4.23, 23.196], [-8.908, -0.106, 24.814], [-8.911, 2.062, 26.397], [-7.033, 0.983, 23.195], [-10.789, 3.134, 24.815], [-10.798, 5.346, 26.356], [-8.921, 4.218, 23.19], [-12.686, 6.416, 24.817], [-12.695, 8.624, 26.336], [-10.816, 7.512, 23.184], [-5.155, -0.136, 24.795], [-5.122, 2.054, 26.365], [-3.247, 0.989, 23.186], [-7.033, 3.146, 24.813], [-7.001, 5.357, 26.357], [-5.139, 4.254, 23.187], [-8.885, 6.415, 24.788], [-8.896, 8.623, 26.328], [-7.023, 7.516, 23.146], [-10.784, 9.731, 24.795], [-10.807, 11.898, 26.368], [-8.927, 10.838, 23.154], [-2.546, 8.727, 20.576], [-5.69, 5.478, 20.579], [-1.265, 4.376, 20.472], [-8.853, 2.196, 20.623], [-4.393, 1.095, 20.551], [-0.004, 0.003, 20.548], [-7.582, -2.198, 20.574], [-6.947, 9.853, 20.649], [-10.128, 6.594, 20.551], [-3.795, 3.646, 19.524], [-6.952, 0.358, 19.585], [-2.53, -0.743, 19.542], [-10.118, -2.915, 19.528], [-5.679, -4.012, 19.547], [-5.066, 8.035, 19.549], [-8.844, -7.298, 19.518], [-8.21, 4.75, 19.572], [-11.383, 1.46, 19.578], [-3.16, 6.204, 18.62], [-6.32, 2.919, 18.62], [-1.896, 1.825, 18.62], [-9.481, -0.365, 18.62], [-5.056, -1.46, 18.62], [-4.424, 10.582, 18.62], [-8.217, -4.744, 18.62], [-7.585, 7.298, 18.62], [-10.745, 4.014, 18.62], [-11.377, 1.46, 16.706], [-5.056, 8.028, 16.706], [-10.113, -2.919, 16.706], [-8.217, 4.744, 16.706], [-3.792, 3.649, 16.706], [-8.849, -7.298, 16.706], [-6.953, 0.365, 16.706], [-2.528, -0.73, 16.706], [-5.688, -4.014, 16.706], [-3.16, 6.204, 15.739], [-6.32, 2.919, 15.739], [-1.896, 1.825, 15.739], [-9.481, -0.365, 15.739], [-5.056, -1.46, 15.739], [-4.424, 10.582, 15.739], [-8.217, -4.744, 15.739], [-7.585, 7.298, 15.739], [-10.745, 4.014, 15.739], [-2.528, 8.758, 14.756], [-5.688, 5.474, 14.756], [-1.264, 4.379, 14.756], [-8.849, 2.19, 14.756], [-4.424, 1.095, 14.756], [0.0, 0.0, 14.756], [-7.585, -2.19, 14.756], [-6.953, 9.853, 14.756], [-10.113, 6.568, 14.756], [-10.745, 4.014, 12.878], [-4.424, 10.582, 12.878], [-9.481, -0.365, 12.878], [-7.585, 7.298, 12.878], [-3.16, 6.204, 12.878], [-8.217, -4.744, 12.878], [-6.32, 2.919, 12.878], [-1.896, 1.825, 12.878], [-5.056, -1.46, 12.878], [-2.528, 8.758, 11.909], [-5.688, 5.474, 11.909], [-1.264, 4.379, 11.909], [-8.849, 2.19, 11.909], [-4.424, 1.095, 11.909], [0.0, 0.0, 11.909], [-7.585, -2.19, 11.909], [-6.953, 9.853, 11.909], [-10.113, 6.568, 11.909], [-11.377, 1.46, 10.889], [-5.056, 8.028, 10.889], [-10.113, -2.919, 10.889], [-8.217, 4.744, 10.889], [-3.792, 3.649, 10.889], [-8.849, -7.298, 10.889], [-6.953, 0.365, 10.889], [-2.528, -0.73, 10.889], [-5.688, -4.014, 10.889], [-6.32, -6.568, 9.043], [0.0, 0.0, 9.043], [-8.849, 2.19, 9.043], [-3.16, -3.284, 9.043], [-2.528, 8.758, 9.043], [-7.585, -2.19, 9.043], [-5.688, 5.474, 9.043], [-1.264, 4.379, 9.043], [-4.424, 1.095, 9.043], [-11.377, 1.46, 8.039], [-5.056, 8.028, 8.039], [-10.113, -2.919, 8.039], [-8.217, 4.744, 8.039], [-3.792, 3.649, 8.039], [-8.849, -7.298, 8.039], [-6.953, 0.365, 8.039], [-2.528, -0.73, 8.039], [-5.688, -4.014, 8.039], [-10.745, 4.014, 7.033], [-4.424, 10.582, 7.033], [-9.481, -0.365, 7.033], [-7.585, 7.298, 7.033], [-3.16, 6.204, 7.033], [-8.217, -4.744, 7.033], [-6.32, 2.919, 7.033], [-1.896, 1.825, 7.033], [-5.056, -1.46, 7.033]]}}], "notes_on_the_results": {"known_limit": "For monolayer ZrSe₂ on AuIn₂(111), the barriers depend on where in the sheet its HSE06 edges are lined up. If r²SCAN+rVV10's potential is read at the face that is away from the contact, in place of the innermost atoms, the electron barrier is about 0.13 eV lower, and the hole barrier as much higher, which is 13% of the sheet's gap. Which reading is the better is untested here, so that is an uncertainty, and not a correction. Both come from the same runs of our DFT code, and differ because the contact doesn't shift the potential evenly through the sheet.", "notes": ["in the slab's own method the sheet's conduction edge lies at +0.06 eV from the Fermi level, so with 0.1 eV of smearing electrons enter that band and hold the Fermi level there; the electron barrier uses HSE06's edge with its spin–orbit shift, which lies at +0.18 eV from that one", "some of the sheet's atoms lie about a bond's length from the contact's, so mixed states may lie in its gap"]}, "run_times": ["starting structure from the learned potential PET-MAD, 2 runs (120 to 147 atoms): 44 to 51 s each on 16 vCPUs (AMD EPYC).", "r²SCAN+rVV10 relaxation in our DFT code, 2 runs (120 to 147 atoms): 534 to 1,248 s each on 60 vCPUs (AMD EPYC).", "r²SCAN+rVV10 single point in our DFT code, 2 runs (120 to 147 atoms): 305 to 462 s each on 60 vCPUs (AMD EPYC, Intel Xeon).", "r²SCAN+rVV10 single points on the whole and its two parts in our DFT code, 2 runs (120 to 147 atoms): 226 to 400 s each on 60 vCPUs (AMD EPYC, Intel Xeon)."]}